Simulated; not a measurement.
{"formula": "Mg2FeF6", "space_group": "P4_2/mnm", "property": "band gap and magnetic moments under pressure", "method": {"name": "r²SCAN+U (U = 2.5 eV on Fe), from cells of slightly less and more volume with the shape and atoms relaxed, at 0 K", "program": "dft", "known_error": "In our tests of r²SCAN on nine mostly stiff crystals without moments, the gap's dE/d ln V was on average 1.0 eV from the measured one and its dE/dP 7 meV per GPa, though a soft crystal's error per GPa can be many times that, and those tests say nothing of a magnet's slopes."}, "notes": ["The remaining notes are on the crystal's structure and ground state.", "In our tests on five chlorides and bromides, the gap in r²SCAN with a U was up to 1.5 eV too narrow. We have tested no fluoride, whose gap may be several eV too narrow.", "r²SCAN+U can choose the wrong magnetic order, or give one to a crystal that really has none."], "caution": "Some of these results are doubtful; see the notes after them.", "values": {"gap_slope_with_pressure_meV_per_GPa": -1.2, "gap_slope_with_log_volume_eV": 0.12, "least_direct_gap_slope_with_log_volume_eV": 0.13, "log_moment_slope_with_log_volume": 0.0, "hydrostatic_bulk_modulus_GPa": 107}, "structure": {"cell": {"a": 4.662, "c": 9.37}, "sites": [["Mg", "4e", 0, 0, 0.3323], ["Fe", "2a", 0, 0, 0], ["F", "4f", 0.3075, 0.3075, 0], ["F", "8j", 0.2988, 0.2988, 0.326]], "relaxed_in": "r²SCAN+U (U = 2.5 eV on Fe)", "starting_structure": "a calculated one from the Alexandria database"}, "ground_state": {"method": "r²SCAN+U", "program": "dft", "energy_above_hull_meV_per_atom": 6, "band_gap_eV": 3.62, "magnetic_order": "ferromagnetic", "kind_of_order_is_decided_in_this_method": false}, "notes_on_the_results": {"notes": ["With 2% less and more volume (steps of 0.02 in ln V), and the shape and atoms relaxed, in the same magnetic order, the pressure changes by +2.23 and −2.04 GPa, which is a bulk modulus of 107 GPa. Each 1% of volume changes a by 0.36% and c by 0.27%.", "The r²SCAN+U gap changes by −3 meV when squeezed and by +2 meV when stretched, so dE/d ln V is 0.12 eV and dE/dP is −1.2 meV per GPa.", "The gap stays direct, so the least direct gap has nearly the same slope.", "The integral of the spin density's size, which is 0.45 μB per atom, changes by +0.01% when squeezed and by −0.01% when stretched, so d ln m/d ln V is 0.00. The net moment doesn't change.", "A slope of under 1 eV in the volume is within the method's error, so even its sign is unsure.", "The remaining notes are on the crystal's structure and ground state.", "The magnetic order is undecided, since the lowest states are too close to rank with confidence."]}, "run_times": {"this_property": ["r²SCAN+U relaxation in a fixed cell, 5 runs (18 atoms, 192 k-points, spin-polarised): from 14 s (3 steps) to 20 s (2 steps) on 16 vCPUs (AMD EPYC), summing to 87 s.", "r²SCAN+U single point with band energies, 3 runs (18 atoms, 192 k-points, bands at 34 k-points, spin-polarised): 13 to 14 s each on 16 vCPUs (AMD EPYC), summing to 40 s.", "Together these used 34 vCPU-minutes."]}}